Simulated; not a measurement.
{"formula": "Cu2InSnSe4", "space_group": "I-42m", "property": "orbital make-up of the electronic states", "method": {"name": "r²SCAN+rVV10, with Löwdin's projections of the states", "program": "our DFT code", "known_error": "In our tests on 61 crystals, our DFT code and VASP agreed within 0.05 eV on a centre and 1 point on a share nine times in ten, but another choice of orbitals often changes a share by 10 to 60% of itself, and typically moves a centre by 0.1 eV, or by 0.3 for an early metal's d and 0.7 for a metal's p."}, "notes": ["Our DFT code projects the states on free atoms' orbitals, made orthogonal by Löwdin's method, and our own script averages over energy, so counts and shares are approximate.", "A shell's centre is the mean energy of the middle 80% of its filled states, over all its element's atoms, and its marks are the means around their 10% and 90% points. Its count includes its share of the bonds, so a formally empty shell has one too.", "Energies are from the Fermi level, and states are counted down to −12 eV, or −17 for In 5s, In 5p, Sn 5s, Sn 5p and Se 4p. A shell may have gaps between its marks, so its centre is a mean and needn't be a level. Weight in a distant band can pull a mark far out, and the centre too.", "Densities of states are of both spins, and are converged to about 5%, except beside narrow peaks and in dips. Those at the Fermi level are averaged over about 0.1 eV, so beside a steep edge they take in its tail.", "The rest of the states lies in shells that aren't named, such as most elements' outer s, or in no orbital, as between the atoms. Most metals' empty p shells aren't projected on, so their neighbours' counts and shares take in part of that weight.", "These states are calculated without spin–orbit coupling, which would split In 5p, Se 4p and Sn 5p."], "values": {"filled_shells": {"Cu 3d": {"electrons_per_atom": 9.8, "centre_eV": -2.48, "lower_mark_eV": -4.2, "upper_mark_eV": -1.4}, "In 5s": {"electrons_per_atom": 1.1, "centre_eV": -7.14, "lower_mark_eV": -13.5, "upper_mark_eV": -3.1}, "In 5p": {"electrons_per_atom": 1.6, "centre_eV": null, "lower_mark_eV": null, "upper_mark_eV": -1.8}, "Sn 5s": {"electrons_per_atom": 1.7, "centre_eV": -7.03, "lower_mark_eV": -10.7, "upper_mark_eV": -0.8}, "Sn 5p": {"electrons_per_atom": 1.8, "centre_eV": null, "lower_mark_eV": null, "upper_mark_eV": -1.9}, "Se 4p": {"electrons_per_atom": 4.6, "centre_eV": -4.13, "lower_mark_eV": -6.5, "upper_mark_eV": -1.4}}, "states_at_the_fermi_level_per_eV_per_atom": 0.39, "mean_states_per_eV_per_atom_in_ranges_from_the_fermi_level": {"−1.5 to 0 eV": 0.43, "−0.3 to 0 eV": 0.3, "0 to 0.3 eV": 0.39, "0 to 1.5 eV": 0.23}, "shares_at_the_fermi_level_percent": {"Se 4p": 56, "Sn 5s": 21, "Cu 3d": 12, "In 5p": 3, "Sn 5p": 2, "In 5s": 1, "the rest": 6}, "states_at_the_fermi_level_per_eV_per_atom_of_its_element": {"Cu 3d": 0.18, "In 5s": 0.023, "In 5p": 0.1, "Sn 5s": 0.64, "Sn 5p": 0.05, "Se 4p": 0.43}}, "structure": {"cell": {"a": 5.926, "c": 11.44}, "sites": [["Cu", "4d", 0, 0.5, 0.25], ["In", "2a", 0, 0, 0], ["Sn", "2b", 0, 0, 0.5], ["Se", "8i", 0.241, 0.241, 0.1445]], "relaxed_in": "r²SCAN+rVV10", "starting_structure": "a calculated one from the Alexandria database"}, "ground_state": {"method": "r²SCAN+rVV10", "program": "our DFT code", "energy_above_hull_meV_per_atom": 85, "magnetic_order": "none"}, "notes_on_the_results": {"notes": ["Part of In 5p lies far down, among the s bands, which pull its lower mark down to −14.2 eV, and can pull its centre too, which comes out at −6.49 eV, so neither is given as a value.", "Part of Sn 5p lies far down, among the s bands, which pull its lower mark down to −13.5 eV, and can pull its centre too, which comes out at −5.16 eV, so neither is given as a value.", "Within 1.5 eV of the Fermi level the density of states, per eV and atom and averaged over about 0.1 eV, is highest (1.07) at −1.20 eV. It stays above half of that from −2.73 to −1.02 eV, which reaches beyond those 1.5 eV. Unaveraged, it is under 0.002, as in a gap or a very light band, from about +0.37 to +0.82 eV."]}, "run_times": {"this_property": ["Our DFT code, r²SCAN+rVV10 single point with density of states (8 atoms, 7×7×7 k-mesh, 13×13×13 k-mesh for the density of states): 35 s on 16 vCPUs (AMD EPYC)."]}}